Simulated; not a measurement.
{"formula": "Mg2SeS", "space_group": "P3m1", "property": "band gap", "method": {"name": "HSE06, without phonons or spin–orbit coupling, but for the values that name the coupling", "program": "dft", "known_error": "In our tests on 150 semiconductors to which it gave 1 to 4 eV, HSE06 missed the measured gap by 0.3 eV on average, and was up to about 1 eV too narrow in ionic ones."}, "notes": ["The change that spin–orbit coupling makes to the gap is from HSE06 made self-consistent with it.", "In our tests on 16 gaps under 4 eV, HSE06 with the coupling was 0.2 eV narrower than measured on average, and it can be 1 eV narrower in an ionic crystal."], "values": {"band_gap_eV": 3.86, "gap_type": "direct", "valence_top_at": "Γ", "conduction_bottom_at": "Γ", "least_direct_gap_eV": 3.86, "band_gap_with_spin_orbit_eV": 3.73, "least_direct_gap_with_spin_orbit_eV": 3.73}, "structure": {"cell": {"a": 4.123, "c": 6.64}, "sites": [["Mg", "1a", 0, 0, 0], ["Mg", "1b", "1/3", "2/3", 0.4769], ["Se", "1a", 0, 0, 0.6111], ["S", "1b", "1/3", "2/3", 0.1073]], "relaxed_in": "r²SCAN", "starting_structure": "a calculated one from the Open Quantum Materials Database"}, "ground_state": {"method": "r²SCAN", "program": "dft", "energy_above_hull_meV_per_atom": 21, "band_gap_eV": 3.54, "magnetic_order": "none"}, "run_times": {"this_property": ["HSE06 single point with band energies (4 atoms, 75 k-points, bands at 1 k-point): 9 s on 16 vCPUs (AMD EPYC).", "r²SCAN+SOC single point with band energies (4 atoms, 75 k-points, with a search for the band edges over many further k-points): 5 s on 16 vCPUs (AMD EPYC).", "HSE06+SOC single point (4 atoms, 75 k-points): 19 s on 16 vCPUs (AMD EPYC).", "Together these used 8.8 vCPU-minutes."]}}